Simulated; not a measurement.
{"material": "Pd(111) on Sr₂TiO₄(001) (K₂NiF₄ structure)", "family": "metal films on oxides and halides", "design": {"metal": "Pd(111)", "substrate": "Sr2TiO4(001)"}, "interface": "Pd(111) on Sr₂TiO₄(001) (K₂NiF₄ structure)", "metal_structure": "fcc", "model": "A clean film on a clean face, at 0 K. It is strained to a common cell with at least six of its atoms to a layer, and never to a smaller one or a multiple of that, even where the two lattices match, so it usually meets the face at many different sites. The work of adhesion is the work to part them, or twice the metal's surface energy if that is less. The contact angle follows from it by the Young–Dupré equation.", "method": "r²SCAN+rVV10 with PAW at 450 eV, in the DFT code. The learned potential PET-MAD searched for the face's reconstruction and the film's placing, and DFT relaxed the lowest that it found, with the ceramic's lower half held and the film's outer layers rigid. There is no dipole correction. Each material's crystal and surface energy, and an insulator's band edges, were calculated once beforehand, and aren't among this design's timed runs.", "check_against_measurements": {"summary": "The work of adhesion was compared with published wetting, mostly read at second hand (Harding 1970, Ogino 1973, Li 1992, Gladkikh 2015, and others). Nearly all is of liquid drops, whose works were divided by 0.78, the median ratio of the liquids' measured tensions to the calculated surface energies. On 46 pairs, changes were 0.73 J/m² off, against 0.84 for predicting none, but changes of substrate alone were no better than predicting none, and Fe, Co and Ni on silica came out about 1 J/m² too low. So the least change is supported only for a change of metal. A single contact angle, fitted to all pairs, does better, at 0.60. Pairs that reacted in the laboratory were left out, though some are allowed here, such as Ti on MgO. The angle was not scored, and the height and the barrier are unchecked. Three pairs that were found later, on Y₂O₃ and BaTiO₃, were missed by 0.4 to 0.6 J/m², and leave those figures nearly as they are. Only 16 of the listed crystals were compared, so the rest are unchecked, as are films of Sb, Bi and compounds.", "properties": {"work of adhesion": {"bar": "missed, with an error in a change of 0.73 J/m² where at most 0.45 was allowed, and 73% of signs right where 80% were needed", "least_change_taken_as_resolved": "0.8 J/m²"}}, "failed": {"a work of adhesion's change between two substrates": "an error in a change of 0.68 J/m², against a bar of 0.45 and 0.60 for predicting no change"}}, "warnings": ["There is no Hubbard U, and no spin unless the metal is a magnet, so electrons that pass to the oxide's cations are poorly described."], "work_of_adhesion_J_per_m2": 1.12, "work_to_part_J_per_m2": 1.12, "work_to_part_before_sides_relax_J_per_m2": 1.39, "work_to_part_by_PET_MAD_J_per_m2": 0.76, "given_back_as_sides_relax_J_per_m2": {"film": 0.13, "ceramic": 0.14}, "contact_angle_degrees": 114, "metal_surface_energy_J_per_m2": 1.89, "ceramic_surface_energy_mean_of_both_faces_J_per_m2": 0.91, "first_layer_above_highest_ceramic_atom_angstrom": 2.46, "first_layer_to_nearest_ceramic_atom": {"Pd–O": {"least_angstrom": 2.1, "mean_angstrom": 3.08, "film_atoms": 12, "film_atoms_near_the_least": 2, "near_means_within_angstrom": 0.35}, "Pd–Sr": {"least_angstrom": 2.96, "mean_angstrom": 3.21, "film_atoms": 12, "film_atoms_near_the_least": 10, "near_means_within_angstrom": 0.35}, "Pd–Ti": {"least_angstrom": 4.36, "mean_angstrom": 4.88, "film_atoms": 12, "film_atoms_near_the_least": 2, "near_means_within_angstrom": 0.35}}, "in_the_top_angstrom_of_a_cell_of_the_bare_face": "1 O and 1 Sr", "area_angstrom2": 75.1, "film_principal_strains": [-0.0043, -0.0419], "angle_as_laid_between_film_shortest_in_plane_bond_and_face_shortest_repeat_degrees": 14.0, "k_mesh": [5, 2, 1], "electron_barrier_with_HSE06_edges_eV": 1.49, "ceramic_HSE06_gap_on_its_mesh_eV": 3.54, "barrier_range_over_the_middle_atoms_eV": 0.88, "barrier_definition": "The bulk's HSE06 conduction edge, lined up on the electrostatic potential at the slab's middle atoms, less the slab's r²SCAN+rVV10 Fermi level. The range is the span of those atoms' line-ups. That span is between single sites of a thin, relaxed slab, and isn't the mean's error. In 173 test designs the innermost atoms alone moved the mean by at most about 0.25 eV.", "bulk_HSE06_and_r2SCAN_edges_seconds_on_16_CPUs": 85, "crystals": ["Sr₂TiO₄ is indexed in I4/mmm, with a = 3.875 Å, c = 12.558 Å, as DFT relaxed it. It started from the Crystallography Open Database's entry 1517788, which PET-MAD relaxed first."], "structure_relaxed_by_PET_MAD": {"cell_angstrom": [[3.875, 3.875, 0.0], [-7.75, 11.625, 0.0], [0.0, 0.0, 30.895]], "elements": ["O", "O", "O", "O", "O", "Sr", "Sr", "Sr", "Sr", "Sr", "Ti", "Ti", "Ti", "Ti", "Ti", "O", "O", "O", "O", "O", "O", "O", "O", "O", "O", "Sr", "Sr", "Sr", "Sr", "Sr", "O", "O", "O", "O", "O", "O", "O", "O", "O", "O", "Sr", "Sr", "Sr", "Sr", "Sr", "Ti", "Ti", "Ti", "Ti", "Ti", "O", "O", "O", "O", "O", "O", "O", "O", "O", "O", "Sr", "Sr", "Sr", "Sr", "Sr", "O", "O", "O", "O", "O", "Pd", "Pd", "Pd", "Pd", "Pd", "Pd", "Pd", "Pd", "Pd", "Pd", "Pd", "Pd", "Pd", "Pd", "Pd", "Pd", "Pd", "Pd", "Pd", "Pd", "Pd", "Pd", "Pd", "Pd", "Pd", "Pd", "Pd", "Pd", "Pd", "Pd", "Pd", "Pd", "Pd", "Pd", "Pd", "Pd", "Pd", "Pd", "Pd", "Pd", "Pd", "Pd", "Pd", "Pd", "Pd", "Pd", "Pd", "Pd"], "positions_angstrom": [[-3.874, 7.753, 5.5], [-3.874, 11.628, 5.5], [0.001, 0.003, 5.5], [0.001, 3.878, 5.5], [0.001, 7.753, 5.5], [-1.941, 9.684, 5.659], [-5.816, 9.684, 5.659], [-5.816, 13.558, 5.659], [1.934, 5.809, 5.659], [-1.941, 5.809, 5.659], [-3.876, 7.748, 7.447], [-3.876, 11.623, 7.447], [-3.876, 15.498, 7.447], [-0.001, 3.873, 7.447], [-0.001, 7.748, 7.447], [-1.939, 7.747, 7.456], [-1.939, 11.622, 7.456], [-5.814, 11.622, 7.456], [1.936, 3.872, 7.456], [-1.939, 3.872, 7.456], [-3.879, 9.686, 7.457], [-3.879, 13.561, 7.457], [-0.004, 1.936, 7.457], [-0.004, 5.811, 7.457], [-0.004, 9.686, 7.457], [-1.938, 9.687, 9.307], [-5.812, 9.687, 9.307], [1.938, 1.938, 9.307], [1.938, 5.812, 9.307], [-1.938, 5.812, 9.307], [-3.875, 7.75, 9.466], [-3.875, 11.625, 9.466], [0.0, 0.0, 9.466], [0.0, 3.875, 9.466], [0.0, 7.75, 9.466], [-1.919, 9.669, 11.817], [-5.811, 9.696, 11.76], [1.919, 1.956, 11.816], [1.982, 5.778, 11.778], [-1.972, 5.849, 11.778], [-3.85, 7.727, 11.965], [-3.873, 11.622, 11.952], [-0.021, 0.022, 11.963], [-0.038, 3.911, 11.967], [0.033, 7.719, 11.968], [-1.932, 9.684, 13.73], [-5.813, 9.689, 13.808], [1.932, 1.945, 13.721], [1.929, 5.822, 13.869], [-1.929, 5.806, 13.871], [-3.86, 9.688, 13.771], [-3.889, 13.564, 13.767], [0.027, 1.935, 13.856], [0.002, 5.812, 13.756], [-0.022, 9.695, 13.851], [-1.939, 7.776, 13.852], [-1.937, 11.613, 13.765], [-5.811, 11.642, 13.773], [1.944, 3.852, 13.851], [-1.937, 3.876, 13.761], [-3.902, 7.779, 15.666], [-3.876, 11.631, 15.596], [3.901, 3.849, 15.668], [0.021, 3.856, 15.71], [-0.016, 7.768, 15.71], [-2.002, 9.763, 15.909], [-5.814, 9.687, 15.679], [-5.743, 13.505, 15.924], [1.907, 5.843, 15.721], [-1.906, 5.788, 15.724], [0.316, 9.379, 18.57], [0.977, 6.777, 18.569], [-6.132, 15.834, 18.57], [-3.546, 15.174, 18.645], [-2.911, 12.602, 18.482], [-2.227, 9.98, 17.976], [2.247, 11.311, 18.571], [2.887, 8.743, 18.558], [-4.204, 17.762, 18.571], [-1.653, 17.16, 17.986], [-0.976, 14.538, 18.48], [-0.333, 11.958, 18.633], [0.769, 10.864, 20.902], [1.415, 8.271, 20.874], [-5.666, 17.299, 20.885], [-3.071, 16.672, 20.837], [-2.433, 14.067, 20.88], [-1.831, 11.486, 20.817], [-1.176, 8.935, 20.81], [3.362, 10.218, 20.874], [-3.745, 19.253, 20.862], [-5.038, 14.705, 20.839], [-0.526, 16.034, 20.745], [0.15, 13.466, 20.809], [1.248, 12.328, 23.148], [1.893, 9.745, 23.148], [2.539, 7.162, 23.148], [-2.628, 18.141, 23.148], [-1.982, 15.557, 23.148], [-1.336, 12.974, 23.148], [-0.69, 10.391, 23.148], [-0.044, 7.808, 23.148], [0.602, 5.224, 23.148], [-4.565, 16.203, 23.148], [-3.919, 13.62, 23.148], [-3.273, 11.037, 23.148], [0.386, 9.314, 25.395], [1.032, 6.731, 25.395], [-6.072, 15.773, 25.395], [-3.489, 15.127, 25.395], [-2.843, 12.544, 25.395], [-2.197, 9.96, 25.395], [2.324, 11.252, 25.395], [2.97, 8.668, 25.395], [-4.134, 17.71, 25.395], [-1.551, 17.064, 25.395], [-0.905, 14.481, 25.395], [-0.259, 11.898, 25.395]]}, "structure_relaxed_by_DFT": {"cell_angstrom": [[3.875, 3.875, 0.0], [-7.75, 11.625, 0.0], [0.0, 0.0, 30.895]], "elements": ["O", "O", "O", "O", "O", "Sr", "Sr", "Sr", "Sr", "Sr", "Ti", "Ti", "Ti", "Ti", "Ti", "O", "O", "O", "O", "O", "O", "O", "O", "O", "O", "Sr", "Sr", "Sr", "Sr", "Sr", "O", "O", "O", "O", "O", "O", "O", "O", "O", "O", "Sr", "Sr", "Sr", "Sr", "Sr", "Ti", "Ti", "Ti", "Ti", "Ti", "O", "O", "O", "O", "O", "O", "O", "O", "O", "O", "Sr", "Sr", "Sr", "Sr", "Sr", "O", "O", "O", "O", "O", "Pd", "Pd", "Pd", "Pd", "Pd", "Pd", "Pd", "Pd", "Pd", "Pd", "Pd", "Pd", "Pd", "Pd", "Pd", "Pd", "Pd", "Pd", "Pd", "Pd", "Pd", "Pd", "Pd", "Pd", "Pd", "Pd", "Pd", "Pd", "Pd", "Pd", "Pd", "Pd", "Pd", "Pd", "Pd", "Pd", "Pd", "Pd", "Pd", "Pd", "Pd", "Pd", "Pd", "Pd", "Pd", "Pd", "Pd", "Pd"], "positions_angstrom": [[-3.874, 7.753, 5.5], [-3.874, 11.628, 5.5], [0.001, 0.003, 5.5], [0.001, 3.878, 5.5], [0.001, 7.753, 5.5], [-1.941, 9.684, 5.659], [-5.816, 9.684, 5.659], [-5.816, 13.558, 5.659], [1.934, 5.809, 5.659], [-1.941, 5.809, 5.659], [-3.876, 7.748, 7.447], [-3.876, 11.623, 7.447], [-3.876, 15.498, 7.447], [-0.001, 3.873, 7.447], [-0.001, 7.748, 7.447], [-1.939, 7.747, 7.456], [-1.939, 11.622, 7.456], [-5.814, 11.622, 7.456], [1.936, 3.872, 7.456], [-1.939, 3.872, 7.456], [-3.879, 9.686, 7.457], [-3.879, 13.561, 7.457], [-0.004, 1.936, 7.457], [-0.004, 5.811, 7.457], [-0.004, 9.686, 7.457], [-1.938, 9.687, 9.307], [-5.812, 9.687, 9.307], [1.938, 1.938, 9.307], [1.938, 5.812, 9.307], [-1.938, 5.812, 9.307], [-3.875, 7.75, 9.466], [-3.875, 11.625, 9.466], [0.0, 0.0, 9.466], [0.0, 3.875, 9.466], [0.0, 7.75, 9.466], [-1.927, 9.678, 11.792], [-5.816, 9.692, 11.769], [1.924, 1.952, 11.788], [1.975, 5.776, 11.772], [-1.985, 5.862, 11.776], [-3.863, 7.739, 11.934], [-3.878, 11.63, 11.928], [-0.017, 0.019, 11.932], [-0.032, 3.908, 11.934], [0.026, 7.725, 11.935], [-1.939, 9.691, 13.684], [-5.817, 9.694, 13.799], [1.931, 1.945, 13.682], [1.927, 5.824, 13.82], [-1.934, 5.81, 13.824], [-3.861, 9.694, 13.768], [-3.897, 13.567, 13.769], [0.023, 1.94, 13.821], [-0.004, 5.818, 13.733], [-0.031, 9.696, 13.832], [-1.945, 7.783, 13.832], [-1.942, 11.612, 13.768], [-5.816, 11.649, 13.768], [1.937, 3.853, 13.822], [-1.942, 3.88, 13.732], [-3.89, 7.767, 15.634], [-3.881, 11.633, 15.591], [3.878, 3.874, 15.634], [0.009, 3.868, 15.65], [-0.013, 7.765, 15.654], [-2.002, 9.753, 15.957], [-5.818, 9.694, 15.671], [-5.77, 13.52, 15.952], [1.909, 5.842, 15.693], [-1.911, 5.786, 15.7], [0.315, 9.39, 18.49], [0.965, 6.79, 18.506], [-6.144, 15.855, 18.482], [-3.557, 15.185, 18.572], [-2.916, 12.618, 18.462], [-2.248, 10.0, 18.027], [2.24, 11.315, 18.488], [2.877, 8.753, 18.483], [-4.225, 17.773, 18.485], [-1.663, 17.167, 18.024], [-0.99, 14.545, 18.461], [-0.342, 11.97, 18.563], [0.783, 10.85, 20.807], [1.423, 8.264, 20.787], [-5.667, 17.299, 20.801], [-3.072, 16.672, 20.744], [-2.431, 14.063, 20.807], [-1.823, 11.474, 20.734], [-1.167, 8.924, 20.729], [3.367, 10.21, 20.786], [-3.743, 19.251, 20.767], [-5.041, 14.704, 20.742], [-0.527, 16.034, 20.688], [0.159, 13.456, 20.732], [1.258, 12.314, 23.06], [1.904, 9.731, 23.06], [2.55, 7.147, 23.06], [-2.617, 18.126, 23.06], [-1.971, 15.543, 23.06], [-1.325, 12.96, 23.06], [-0.679, 10.377, 23.06], [-0.034, 7.793, 23.06], [0.612, 5.21, 23.06], [-4.554, 16.189, 23.06], [-3.908, 13.606, 23.06], [-3.263, 11.022, 23.06], [0.397, 9.3, 25.307], [1.043, 6.717, 25.307], [-6.061, 15.758, 25.307], [-3.478, 15.113, 25.307], [-2.832, 12.529, 25.307], [-2.186, 9.946, 25.307], [2.334, 11.238, 25.307], [2.98, 8.654, 25.307], [-4.124, 17.696, 25.307], [-1.54, 17.05, 25.307], [-0.895, 14.467, 25.307], [-0.249, 11.884, 25.307]]}, "notes_on_the_results": {"warnings": ["The ceramic's top, from which the height is taken, is at its highest O, and 0.23 Å above the bare face's. Of the atoms in its outer 1 Å, 2 of 5 O have risen by 0.23 Å. The rest have kept their heights within 0.1 Å."]}, "run_times": ["search of a film's placings with PET-MAD (118 atoms): 95 s on 16 vCPUs (AMD EPYC).", "r²SCAN+rVV10 relaxation of a slab, 5 runs (48 to 118 atoms): 95 to 503 s each on 16 vCPUs (AMD EPYC).", "r²SCAN+rVV10 levels of a slab (118 atoms): 135 s on 16 vCPUs (Intel Xeon)."]}